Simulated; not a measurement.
{"conductor": "Ru (hcp)", "grain_boundary": "asymmetric 70° boundary (10 -6 -4 1)/(8 -6 -2 -9)", "guest": "F", "series": ["One F atom in each repeat of the asymmetric 70° boundary (10 -6 -4 1)/(8 -6 -2 -9) of Ru (hcp)"], "method_of_the_energies": "Plane-wave PAW DFT in our DFT code, at 0 K, without vibrations or spin–orbit coupling. The periodic cell has 238 atoms, and two boundaries about 16 Å apart, which an inversion makes alike. r²SCAN relaxed its atoms (to 0.015 eV/Å, on a coarser mesh, and without the program's test for saddles) and its third vector. The energies are single points on a mesh of 20 k-points in the whole zone, in a single layer along the normal, with a Gaussian smearing of 0.15 eV extrapolated to none, and with the search for lower electronic states on. Those in PBEsol and RPBE are on r²SCAN's structures, scaled evenly to each method's own bulk volume. The plane waves fade out smoothly around 570 eV in r²SCAN, 510 eV in PBEsol and 510 eV in RPBE. The segregation energy is the cost of moving the guest to the boundary from the perfect crystal, so a negative one favours the boundary. In the perfect crystal the guest has the lowest of 5 forms that r²SCAN relaxed, in holes that a learned potential proposed or in an atom's place, or from starts based on forms that our separate searches had found in other cells. That cell is fixed, and has 144 sites and 66 k-points. Any of the host's atoms that are gained or lost count at the bulk's energy. The clean boundary has the same cutoffs and k-points.", "method_of_the_resistance": "Landauer transmission at zero bias between two semi-infinite perfect crystals, from plane-wave PAW DFT in our DFT code, in r²SCAN, PBEsol and LAK (the meta-GGA of Lebeda, Aschebrock and Kümmel), all on one structure. The junction's potential comes from a slab of 344 atoms, with about 15 Å or more of each crystal, k-points that span 38 Å or more, a Gaussian smearing of 0.1 eV and no search for lower electronic states. Each crystal's potential comes from a bulk run of its own. The plane waves fade out smoothly around 570 eV in r²SCAN, 510 eV in PBEsol and 570 eV in LAK. The conductance per area, G, is averaged over the electrons' energies at 300 K, with the atoms at rest, and is summed over 52 inequivalent k-points in r²SCAN, on a fixed mesh of 10×10. With G₁ and G₂ the perfect crystals' ballistic conductances, the specific resistance is 1/G − (1/G₁ + 1/G₂)/2, a formula that takes the arriving electrons' directions to be randomised. 1 fΩ m² is 10⁻¹⁵ Ω m². The junction is one boundary of the periodic cell, cut midway to the next on each side, and not relaxed again. The program's second, refined self-consistent run was left out.", "structure_found_by": "The clean boundary is the lowest that r²SCAN relaxed after a search on learned potentials. The learned potential PET-MAD relaxed one F atom in each of 152 of the boundary's holes, which gave 79 unlike sites that lie within 4 Å of its plane and beside a disturbed atom. This series takes that potential's three lowest, and others spread evenly over its ranks. This one was number 1 from the lowest, and r²SCAN relaxed it, with no annealing. The guests repeat with the cell.", "tests": "For three lone O and C atoms at such boundaries in Ru and Cu, finer meshes at the boundary changed the segregation energy by at most 0.025 eV (2.5%). A finer sum over k-points, with 15 Å of each crystal in place of 11, changed the added resistance by at most 3% of itself. Thicker grains weren't tested with a guest. Without one, grains about 1.7 times as thick changed the resistance by 7% in MoSi2, by 4% in Cu and by under 2% in seven other conductors. On 15 ordered grain boundaries in 11 conductors, 25 Å of each crystal in the slab changed the resistance by at most 0.5%. As a second code, SIESTA with TBtrans repeated 21 of our smaller general boundaries and faults in PBEsol, on the same structures and by the same formula. Of those, 9 had guests, and all were drawn at random. Our DFT code's whole resistance differed from SIESTA's by a median 0.9%, and by at most 19%.", "lab_check": "We found no usable measurement of what a known amount of an impurity adds to a boundary's resistance. On elemental metals' clean boundaries this method missed its lab check, as in earlier studies, since real polycrystals resisted up to several times as much. These energies haven't been compared with measurements.", "geometry": {"chosen": "At random, from the boundaries with unlike planes on the two sides that fit a small periodic cell, are turned by over 15° and lie over 10° from a symmetric one. It stands for a general boundary, but isn't a draw from a real film's.", "lower grain": {"plane": "(10 -6 -4 1)", "along_x": "[0 -1 1 -2]"}, "upper grain": {"plane": "(8 -6 -2 -9)", "along_x": "[-2 -5 7 0]"}, "disorientation_deg": 70, "that_smallest_equivalent_rotation's_axis_from_the_boundary's_normal_deg": 36, "largest_strain_of_either_grain_in_the_plane_percent": 0.14, "r²SCAN_lattice_constants_A": [2.704, 2.704, 4.262]}, "doubts": ["Some of these results are doubtful; see the notes after them."], "guests_per_nm2": 0.99, "segregation_energy_eV": {"r²SCAN": -2.57, "PBEsol": -2.71, "RPBE": -2.38}, "resistance": {"r²SCAN": {"specific_resistance_fOhm_m2": 0.763, "conductance_per_fOhm_m2": 0.7159, "perfect_crystal's_ballistic_conductance_per_fOhm_m2": {"lower grain": 1.48, "upper grain": 1.69}, "percent_of_channels_reflected": {"lower grain": 51.7, "upper grain": 57.5}, "percent_that_must_reflect_for_want_of_a_channel_at_the_same_wavevector_of_this_cell": {"lower grain": 0.0, "upper grain": 12.0}, "change_in_the_resistance_on_every_other_k_point_percent": 0.1}, "PBEsol": {"specific_resistance_fOhm_m2": 0.763, "conductance_per_fOhm_m2": 0.7145, "perfect_crystal's_ballistic_conductance_per_fOhm_m2": {"lower grain": 1.48, "upper grain": 1.68}, "percent_of_channels_reflected": {"lower grain": 51.6, "upper grain": 57.4}, "percent_that_must_reflect_for_want_of_a_channel_at_the_same_wavevector_of_this_cell": {"lower grain": 0.0, "upper grain": 13.0}, "change_in_the_resistance_on_every_other_k_point_percent": -0.2}, "LAK": {"specific_resistance_fOhm_m2": 0.771, "conductance_per_fOhm_m2": 0.7123, "perfect_crystal's_ballistic_conductance_per_fOhm_m2": {"lower grain": 1.48, "upper grain": 1.69}, "percent_of_channels_reflected": {"lower grain": 52.0, "upper grain": 57.8}, "percent_that_must_reflect_for_want_of_a_channel_at_the_same_wavevector_of_this_cell": {"lower grain": 0.0, "upper grain": 12.0}, "change_in_the_resistance_on_every_other_k_point_percent": 0.0}}, "its_range_across_methods_as_percent_of_their_mean": 1.1, "resistivity_that_one_such_boundary_across_a_line_every_10_nm_would_add_uOhm_cm": {"r²SCAN": 7.63, "PBEsol": 7.63, "LAK": 7.71}, "the_clean_boundary": {"r²SCAN_energy_J_m2": 2.21, "specific_resistance_fOhm_m2": {"r²SCAN": 0.759, "PBEsol": 0.763, "LAK": 0.765}}, "added_resistance": {"fOhm_m2": {"r²SCAN": 0.003, "PBEsol": 0.0, "LAK": 0.006}, "as_percent_of_the_clean": {"r²SCAN": 0.5, "PBEsol": 0.0, "LAK": 0.8}, "agreement": "It's within our margin of 1.5% in every method.", "fOhm_m2_on_every_other_k_point": {"r²SCAN": 0.001, "PBEsol": -0.002, "LAK": 0.003}}, "the_boundary": {"about": "In r²SCAN, against the perfect crystal with as many atoms. An atom is disturbed if its dozen or so nearest neighbours lie, as a root mean square, over 0.26 Å from their places on either side. Those counts, the distances and the holes are of the host's atoms alone. A guest's neighbours reach to 1.25 times its shortest bond to another element, allowing for the atoms' sizes.", "guests": [{"height_over_the_boundary's_plane_A": 0.1, "neighbours_A": [["Ru", 2.14], ["Ru", 2.15], ["Ru", 2.24], ["Ru", 2.32]], "Voronoi_volume_A3": 13.2, "Bader_charge_e": -0.72}], "the_guest_in_the_bulk": {"sort": "in an atom's place", "neighbours_A": [["Ru", 2.14], ["Ru", 2.15], ["Ru", 2.15]], "Voronoi_volume_A3": 13.6, "Bader_charge_e": -0.68}, "farthest_that_a_host_atom_moved_A": 1.43, "with_the_guests": {"repeat's_area_A2": 100.7, "excess_volume_A3_per_A2": 0.36, "disturbed_atoms_per_nm2": 32.8, "thickness_of_their_layer_A": 5.5, "change_in_pairs_within_3.24_A_per_nm2": {"Ru–Ru": -16.9}, "shortest_distances_A": {"Ru–Ru": {"here": 2.39, "in_the_bulk": 2.64}}, "roomiest_hole's_distance_to_its_atoms_A": {"here": 2.2, "in_the_bulk": 1.89}}, "clean": {"repeat's_area_A2": 100.7, "excess_volume_A3_per_A2": 0.29, "disturbed_atoms_per_nm2": 38.7, "thickness_of_their_layer_A": 6.9, "change_in_pairs_within_3.24_A_per_nm2": {"Ru–Ru": -16.9}, "shortest_distances_A": {"Ru–Ru": {"here": 2.39, "in_the_bulk": 2.64}}, "roomiest_hole's_distance_to_its_atoms_A": {"here": 2.11, "in_the_bulk": 1.89}}}, "structure": {"repeat_in_the_plane_A": [[9.7382, 0.0, 0.0], [4.1066, 10.3436, 0.0]], "lower_crystal": {"fills_the_heights_below_A": -0.134, "vectors_A": [[-9.7382, 0.0, 0.0], [-4.1066, -10.3436, 0.0], [-3.7427, -2.0334, 0.2681]], "atoms_A": [["Ru", 5.054, 1.687, -1.586], ["Ru", 3.558, 0.169, -0.022]]}, "atoms_between_A": [["Ru", 3.566, 0.167, -0.031], ["Ru", 10.279, 10.177, 0.031], ["Ru", 3.915, 8.474, 0.243], ["Ru", 6.542, 8.137, 0.313], ["Ru", 9.91, 6.449, 0.527], ["Ru", 2.799, 6.112, 0.559], ["Ru", 6.18, 4.41, 0.787], ["Ru", 8.798, 4.072, 0.808], ["Ru", 2.445, 2.381, 1.04], ["Ru", 5.059, 2.039, 1.074], ["Ru", 8.416, 0.34, 1.307], ["Ru", 1.315, 0.002, 1.342], ["Ru", 8.786, 8.673, 1.616], ["Ru", 11.406, 8.315, 1.653], ["Ru", 5.036, 6.625, 1.88], ["Ru", 7.664, 6.283, 1.92], ["Ru", 11.053, 4.592, 2.105], ["Ru", 3.937, 4.251, 2.149], ["Ru", 7.3, 2.55, 2.389], ["Ru", 9.938, 2.202, 2.408], ["Ru", 3.556, 0.529, 2.67], ["Ru", 6.17, 0.196, 2.737], ["Ru", 3.915, 8.836, 2.916], ["Ru", 6.534, 8.508, 2.967], ["Ru", 9.915, 6.808, 3.225], ["Ru", 2.775, 6.487, 3.264], ["Ru", 8.807, 4.399, 3.452], ["Ru", 6.193, 4.753, 3.478], ["Ru", 2.446, 2.724, 3.734], ["Ru", 5.055, 2.398, 3.758], ["Ru", 8.433, 0.65, 3.984], ["Ru", 1.334, 0.352, 3.994], ["Ru", 8.782, 9.02, 4.271], ["Ru", 11.353, 8.686, 4.333], ["Ru", 5.068, 6.986, 4.548], ["Ru", 7.636, 6.662, 4.549], ["Ru", 3.944, 4.651, 4.773], ["Ru", 11.027, 4.954, 4.8], ["Ru", 9.959, 2.551, 5.01], ["Ru", 7.323, 2.839, 5.075], ["Ru", 3.559, 0.878, 5.394], ["Ru", 4.001, 9.095, 5.483], ["Ru", 6.126, 0.51, 5.54], ["Ru", 6.845, 8.786, 5.926], ["Ru", 9.795, 7.246, 5.962], ["Ru", 12.325, 6.878, 5.984], ["Ru", 8.765, 4.849, 5.988], ["Ru", 6.158, 5.306, 6.246], ["Ru", 5.036, 2.909, 6.274], ["Ru", 2.352, 3.018, 6.476], ["Ru", 8.503, 0.745, 6.526], ["Ru", 1.378, 0.544, 6.656], ["Ru", 3.698, 5.102, 7.208], ["Ru", 11.389, 8.96, 7.307], ["F", 4.515, 8.351, 7.433], ["Ru", 10.804, 5.112, 7.475], ["Ru", 9.636, 2.708, 7.478], ["Ru", 7.776, 7.071, 7.782], ["Ru", 6.925, 2.13, 7.825], ["Ru", 8.924, 9.475, 8.002], ["Ru", 8.028, 4.529, 8.236], ["Ru", 4.262, 1.749, 8.26], ["Ru", 5.22, 6.668, 8.542], ["Ru", 6.332, 9.165, 8.62], ["Ru", 5.514, 4.108, 8.643], ["Ru", 1.684, 1.479, 8.893], ["Ru", 12.209, 6.464, 9.048], ["Ru", 2.792, 3.782, 9.132], ["Ru", 8.834, 1.073, 9.28], ["Ru", 3.521, 8.819, 9.383], ["Ru", 9.589, 6.08, 9.594], ["Ru", 6.189, 0.688, 9.785], ["Ru", 10.714, 8.48, 9.794], ["Ru", 9.993, 3.464, 9.795], ["Ru", 6.924, 5.701, 10.175], ["Ru", 7.337, 3.007, 10.241], ["Ru", 3.604, 0.251, 10.315], ["Ru", 8.076, 8.057, 10.318], ["Ru", 4.342, 5.347, 10.635], ["Ru", 4.706, 2.663, 10.721], ["Ru", 5.101, 10.314, 10.888], ["Ru", 5.466, 7.731, 10.942], ["Ru", 11.493, 4.985, 11.221], ["Ru", 2.12, 2.324, 11.323], ["Ru", 12.183, 9.924, 11.435], ["Ru", 12.586, 7.362, 11.477], ["Ru", 8.842, 4.609, 11.764], ["Ru", 9.219, 1.957, 11.808], ["Ru", 9.561, 9.559, 11.971], ["Ru", 9.964, 6.974, 12.026], ["Ru", 6.215, 4.226, 12.287], ["Ru", 6.58, 1.58, 12.31], ["Ru", 6.962, 9.205, 12.503], ["Ru", 7.346, 6.611, 12.564], ["Ru", 3.605, 3.847, 12.817], ["Ru", 3.98, 1.221, 12.853], ["Ru", 4.335, 8.847, 13.07], ["Ru", 4.71, 6.24, 13.096], ["Ru", 10.707, 3.488, 13.355], ["Ru", 1.351, 0.852, 13.384], ["Ru", 11.457, 8.477, 13.594], ["Ru", 11.834, 5.861, 13.657], ["Ru", 8.085, 3.107, 13.873], ["Ru", 8.467, 0.486, 13.925], ["Ru", 8.837, 8.107, 14.135], ["Ru", 9.212, 5.504, 14.189], ["Ru", 5.47, 2.742, 14.415], ["Ru", 5.849, 0.123, 14.453], ["Ru", 6.211, 7.741, 14.668], ["Ru", 6.588, 5.127, 14.717], ["Ru", 2.85, 2.379, 14.948], ["Ru", 7.329, 10.093, 14.985], ["Ru", 3.592, 7.366, 15.209], ["Ru", 3.971, 4.754, 15.256], ["Ru", 9.964, 2.01, 15.487], ["Ru", 4.711, 9.736, 15.53], ["Ru", 10.706, 7.003, 15.747], ["Ru", 11.086, 4.388, 15.792], ["Ru", 7.344, 1.64, 16.022], ["Ru", 11.825, 9.37, 16.068]], "upper_crystal": {"fills_the_heights_above_A": 16.172, "vectors_A": [[-9.7382, 0.0, 0.0], [-4.1066, -10.3436, 0.0], [0.7426, 4.988, 0.2679]], "atoms_A": [["Ru", 8.085, 6.63, 16.284], ["Ru", 8.463, 4.014, 16.328]]}}, "notes_on_the_results": {"doubts": ["The host has changed its form, which the added resistance includes. With the guests taken out again, r²SCAN relaxes it to 0.50 eV a repeat above the clean form, where it has 0.734 fΩ m² against the clean form's 0.759."]}, "run_times": ["relaxations of the guest in the boundary's holes, on the learned potential PET-MAD (238 atoms): 873 s on 32 vCPUs (Intel Xeon).", "r²SCAN relaxation of the boundary with its guest, in our DFT code (238 atoms): 492 s on 32 vCPUs (AMD EPYC).", "r²SCAN single points of the grains' perfect crystals, in our DFT code, 2 runs (2 atoms): 12 to 17 s each on one H200.", "r²SCAN relaxation of the clean boundary, in our DFT code (236 atoms): 12 s on one H200.", "relaxations of the guest in the perfect crystal's holes, on the learned potential PET-MAD (145 atoms): 98 s on 32 vCPUs (AMD EPYC).", "r²SCAN relaxation of the guest in the perfect crystal, in our DFT code, 3 runs (144 to 145 atoms): 16 to 20 s each on one H200.", "r²SCAN relaxation of the guest in the perfect crystal, in our DFT code, 2 runs (144 atoms): 14 to 16 s each on one H100.", "r²SCAN single point of the perfect supercell, in our DFT code, 2 runs (144 atoms): 11 to 66 s each on one H200.", "r²SCAN single point of the guest in the perfect crystal, in our DFT code, 2 runs (144 atoms): 105 to 114 s each on one H100.", "r²SCAN single point of the guest in the perfect crystal, in our DFT code (144 atoms): 110 s on one H200.", "PBEsol relaxation of the bulk, in our DFT code (2 atoms): 8 s on 16 vCPUs (AMD EPYC).", "PBEsol single point of the guest in the perfect crystal, in our DFT code (144 atoms): 55 s on one H100.", "PBEsol single point of the perfect supercell, in our DFT code (144 atoms): 40 s on one H200.", "RPBE relaxation of the bulk, in our DFT code (2 atoms): 9 s on 16 vCPUs (AMD EPYC).", "RPBE single point of the guest in the perfect crystal, in our DFT code (144 atoms): 65 s on one H100.", "RPBE single point of the perfect supercell, in our DFT code (144 atoms): 44 s on one H200.", "r²SCAN single point of the bicrystal with its guests, in our DFT code (238 atoms): 103 s on one H100.", "PBEsol single point of the bicrystal with its guests, in our DFT code (238 atoms): 62 s on one H100.", "PBEsol single points of the grains' perfect crystals, in our DFT code (2 atoms): 13 s on one H200.", "RPBE single point of the bicrystal with its guests, in our DFT code (238 atoms): 62 s on one H100.", "RPBE single points of the grains' perfect crystals, in our DFT code (2 atoms): 9 s on one H200.", "r²SCAN single point of the bicrystal, in our DFT code (236 atoms): 94 s on one H200.", "PBEsol single point of the bicrystal, in our DFT code (236 atoms): 50 s on one H200.", "RPBE single point of the bicrystal, in our DFT code (236 atoms): 46 s on one H200.", "r²SCAN transmission in our DFT code, 2 runs (343 to 344 atoms): 358 to 387 s each on one H100.", "PBEsol transmission in our DFT code (344 atoms): 308 s on one H100.", "LAK transmission in our DFT code (344 atoms): 370 s on one H100.", "r²SCAN transmission in our DFT code (343 atoms): 329 s on one H200.", "PBEsol transmission in our DFT code (343 atoms): 279 s on one H200.", "LAK transmission in our DFT code (343 atoms): 324 s on one H200.", "r²SCAN relaxation of the boundary with its guests taken out again, in our DFT code (236 atoms): 1,200 s on 32 vCPUs (Intel Xeon)."]}